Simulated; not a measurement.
{"formula": "SrPbCdO4", "space_group": "P2/m", "property": "Bader charges", "method": {"name": "r²SCAN, with Bader's analysis of the density", "program": "our DFT code", "known_error": "In our tests on over 100 crystals, our DFT code's and VASP's mean charges of an element differed by 0.01 e in the median, and by about 0.3 e at most, in perchlorates, where our DFT code's match a calculation with all the electrons."}, "notes": ["A Bader charge is not an oxidation state: in a salt it's usually smaller, and in an alloy it also counts how the atoms share the space.", "Our own script averages the atoms' charges, and gives any maximum of the density on a bond between two like atoms of a non-metal or metalloid to those atoms.", "The values leave out spin–orbit coupling.", "The remaining notes are on the crystal's structure and ground state.", "The gap of an oxide of Zn, Cd, In or tetravalent Sn in r²SCAN is often half the real one."], "values": {"mean_charges_e": {"Sr": 1.59, "Pb": 2.05, "Cd": 1.29, "O": -1.23}, "mean_basin_volumes_Å3": {"Sr": 16.0, "Pb": 14.3, "Cd": 15.3, "O": 14.0}}, "structure": {"cell": {"a": 5.896, "b": 3.402, "c": 10.119, "beta": 91.16}, "sites": [["Sr", "2m", 0.0698, 0, 0.6869], ["Pb", "1b", 0, 0.5, 0], ["Pb", "1h", 0.5, 0.5, 0.5], ["Cd", "2m", 0.4352, 0, 0.1716], ["O", "2m", 0.234, 0, 0.9485], ["O", "2m", 0.2622, 0, 0.4631], ["O", "2n", 0.1589, 0.5, 0.189], ["O", "2n", 0.3823, 0.5, 0.7027]], "relaxed_in": "r²SCAN", "starting_structure": "a calculated one, made by putting other elements into a structure from the Materials Project or the Crystallography Open Database and relaxing it with the learned potential PET-OMat"}, "ground_state": {"method": "r²SCAN", "program": "our DFT code", "energy_above_hull_meV_per_atom": 23, "magnetic_order": "none"}, "run_times": {"this_property": ["Our DFT code, r²SCAN single point with Bader charges (14 atoms, 192 k-points): 44 s on 4 vCPUs (Intel Xeon)."]}}